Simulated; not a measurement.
{"property": "binding of a point defect to a dislocation", "host": "SiC", "host_structure": "4H", "dislocation": "Frank partial of vacancy type", "burgers_vector": "1/4[0001], 2.52 Å long", "line": "⟨11-20⟩", "fault_plane": "(0001)", "core": "Si core", "form": "a bonding that a classical potential proposed, split or spread over 6 Å", "defect": "P in place of Si", "series": ["Substitutes for Si, and its vacancy, at the Frank partial of vacancy type (Si core) in 4H-SiC, by defect", "P in place of Si at the dislocations of 4H-SiC, by dislocation"], "definition": "The defect's energy in the perfect crystal less that at its best place found at the core, each over the same cell without it, so that a positive value means attraction. The defect is defined by the atoms added and removed, and may take any shape. The main value has the Fermi level at the middle of each method's own gap, and on each side the charge that HSE06 makes stable there, among those found. The cores' own bands keep their filling.", "cell": "A periodic cell of 720 atoms, 12.3 Å long along the line, has two straight dislocations of opposite sign, joined by a ribbon of Frank stacking fault. Each lies 16 Å from the nearest other, and the cell was strained to cancel its mean stress, except along the line. The two cores are chemically unlike. One dislocation takes the defect.", "method": "Plane-wave PAW DFT in our DFT code, at 0 K, with no vibrations or spin–orbit coupling. Every run has a cutoff of 330 eV (the middle of its fade, and below the program's default for many elements) and Gaussian smearing of 0.01 eV. r²SCAN relaxed the structures, at its own lattice. The values in HSE06 and a dielectric-dependent r²SCAN hybrid (15.1% exact exchange, which is 1/ε∞ in r²SCAN) are single points on those. Each supercell's energy follows our DFT code's search for lower electronic states, magnetic ones included. The reference is a perfect supercell of 768 atoms with the same length along the line. Forces are under 0.02 eV/Å, at the k-point (¼, ¼, ¼). Charged cells have Kumagai and Oba's correction, with r²SCAN's static permittivity (a mean of 10.0), and the two cells are aligned by the potential at the atoms farthest from the cores. A charge counts only where our own test finds its carriers bound to the defect, and not spread through the cell or along a core. A carrier that only a hybrid's own relaxation would trap is missed.", "search": "At the core the learned potential PET-MAD made 58 relaxations, from unlike sites and from random leaps. At each charge of the main search another learned potential relaxed 38 starts. DFT relaxed 17 structures: the lowest of those and some sites picked for their strain or bonding, and at other charges its own lowest and some with a bond opened. The perfect crystal was searched likewise, with 6 in DFT.", "known_errors": "This kind of calculation missed its small check against measurements. In Si, r²SCAN binds neutral O 44% and neutral B 90% more strongly than measured, and neutral Au 53% more weakly, though measurements average over sites. A weaker check of sites, mostly against images of nitride alloys, passed with 9 of 10: in eight cases in GaN, AlN and diamond (four from one experiment) r²SCAN puts the solute on the observed side of the core, as its size alone would, and in GaN it picks the dislocation that gathers more Al, but not the one that gathers more Mg. Binding energies in other hosts, and the charge levels, are unchecked. In 15 repeats, a cell with 1.8 times the atoms changed r²SCAN's binding by 0.025 eV (3%) on average, and by up to 0.08 eV (20%) for a charged dopant in GaAs. In 5, a longer line changed it by 0.016 eV (1%) on average. In 29 random cases, two searches from different seeds, one twice as wide and neither with exchanges of atoms, gave main values within 0.05 eV in 25. For a vacancy and an interstitial in SiC they differed by 0.6 and 0.7 eV (19 and 66%). In 6 cases the energy at some charge differed by over 0.1 eV, so the other charges and the levels are less sure. On 67 bindings in 14 semiconductors, r²SCAN in VASP differed by 0.024 eV (2%) on average, and at most by 0.18 eV (43%), for Cu in InP. That leaves out five in which VASP ended in another spin state, and those in which it gave no value. In 58 tests of r²SCAN, PBEsol and RPBE on small cells, these settings gave forces within 0.5% of those at 600 eV with the default cores.", "charge": {"at_the_core": 1, "in_the_perfect_crystal": 1}, "binding_energy_eV": {"r²SCAN": 0.77, "HSE06": 0.74, "dielectric-dependent r²SCAN hybrid": 0.78}, "agreement": "All find attraction. They span 0.04 eV, or 5% of their mean size.", "second_code": {"about": "r²SCAN single points on the same structures and k-points, in VASP at 520 eV with its own PAW files and from the same starting moments, with the charge +1 on both sides.", "binding_eV": {"VASP": 0.76, "our DFT code": 0.77}}, "by_charge": {"+1": {"r²SCAN at the core": "3 C + 1 Si at 1.81–2.27 Å, 0.0 μB", "r²SCAN in the perfect crystal": "4 C at 1.82 Å, 0.0 μB", "binding_eV": {"r²SCAN": 0.77, "HSE06": 0.74}}, "0": {"r²SCAN at the core": "3 C at 1.82–1.84 Å, 1.0 μB", "r²SCAN in the perfect crystal": "leaves electrons in a band"}, "−1": {"r²SCAN at the core": "3 C at 1.82–1.84 Å, 0.0 μB", "r²SCAN in the perfect crystal": "leaves electrons in a band"}, "−3": {"r²SCAN at the core": "leaves electrons in a band", "r²SCAN in the perfect crystal": "not calculated"}}, "charge_levels": {"about": "Transitions between the charges that count, in eV above the perfect crystal's valence edge, so with no shallow, hydrogen-like ones. HSE06 has only the charges that r²SCAN makes stable in or near its gap, at the core or in the crystal. The core's are given only within the window in which the clean core stays neutral, as judged by the clean array's bands and by opening a bond to trap two carriers.", "r²SCAN": {"crystal's_gap": 2.61, "in_the_perfect_crystal": "none found", "window": [0.57, 1.74], "at_the_core": {"+1/0": 1.29, "0/−1": 1.57}, "binding_eV_with_the_Fermi_level_at_the_window's_ends": [0.77, 1.39]}, "HSE06": {"crystal's_gap": 3.14, "in_the_perfect_crystal": "none found", "window": [0.59, 2.27], "at_the_core": {"+1/0": 1.78, "0/−1": 2.0}, "binding_eV_with_the_Fermi_level_at_the_window's_ends": [0.74, 1.5]}}, "by_place": {"about": "r²SCAN's binding at each unlike place that it relaxed, with the charge +1 there and in the perfect crystal. The crystal has hexagonal and cubic sites, and the reference is the lower, so a place of the other sort includes their difference.", "columns": ["x from the core's middle (Å)", "y", "the clean site's volume (% over the crystal's)", "nearest atoms", "binding (eV)"], "rows": [[0.2, -2.7, 15.4, "3 C + 1 Si at 1.81–2.27 Å", 0.77], [-3.1, 1.8, 13.7, "3 C at 1.80–1.85 Å", 0.68], [-1.0, -0.8, 12.9, "3 C + 1 Si at 1.81–2.25 Å", 0.55], [-3.1, 1.8, 13.7, "3 C at 1.80–1.85 Å", 0.38], [-1.4, -5.4, -5.7, "4 C at 1.75–1.83 Å", 0.36], [-8.4, -8.2, 0.4, "4 C at 1.81–1.83 Å", 0.01, "between the dislocations"]]}, "structures_in_r²SCAN": {"about": "Of the main states. Atoms are given in Å from the guest, with z along the line, and at the core y normal to (0001). The crystal's nearest neighbours are 1.89 Å apart. A Löwdin charge depends on its basis, and suits only a comparison of the two places.", "clean_core": {"period_ang": 3.08, "in_6.16_ang_of_line": {"rings_of_3_4_5_or_7_atoms": {"5": 6, "7": 10}, "atoms_without_their_four_usual_neighbours": {"Si bonded to 3 C and 1 Si": 8}}, "shortest_and_longest_bonds_ang": {"Si–C": [1.82, 2.07], "Si–Si": [2.26, 2.51]}, "least_and_greatest_bond_angle_deg": [85, 136]}, "at_the_core": {"ang_from_the_core's_middle": 2.7, "side": "level with its middle", "clean_site's_Voronoi_volume_percent_over_the_crystal's": 15.4, "clean_site's_neighbours": {"C": 3, "Si": 1}, "electron's_potential_energy_at_the_clean_site_over_the_far_atoms'_eV": 0.52, "nearest_atoms": "3 C + 1 Si at 1.81–2.27 Å", "ang_off_its_site": 0.04, "host_atoms_that_moved_over_0.3_bonds": 0, "Lowdin_charge_e": 0.93, "moment_added_to_the_cell_muB": 0.0, "charge_correction_eV": 0.08, "atoms": ["P 0.00 0.00 0.00", "C 0.98 -0.35 1.48", "C 0.98 -0.36 -1.49", "C -1.58 -0.91 0.01", "Si -1.26 1.88 -0.05", "Si -2.47 -0.35 -1.55", "Si -2.47 -0.35 1.56", "Si 1.05 -2.32 -1.53", "Si 1.05 -2.32 1.54", "Si 0.02 0.00 -3.08", "Si 0.02 0.00 3.08", "C -2.29 1.54 1.52", "Si 2.70 0.66 1.50", "C -2.29 1.54 -1.55", "Si -1.59 -2.76 0.01", "Si 2.70 0.66 -1.56"]}, "in_the_perfect_crystal": {"nearest_atoms": "4 C at 1.82 Å", "ang_off_its_site": 0.0, "host_atoms_that_moved_over_0.3_bonds": 0, "Lowdin_charge_e": 1.3, "moment_added_to_the_cell_muB": 0.0, "charge_correction_eV": 0.08, "atoms": ["P 0.00 0.00 0.00", "C -1.71 -0.61 0.00", "C 0.86 -0.61 -1.49", "C 0.86 -0.61 1.49", "C 0.00 1.82 0.00", "Si -2.66 0.01 -1.55", "Si -2.66 0.01 1.55", "Si 2.68 0.01 1.53", "Si 2.68 0.01 -1.53", "Si -0.01 0.01 -3.08", "Si -0.01 0.01 3.09", "Si -0.90 2.51 1.55", "Si -0.90 2.51 -1.55", "Si 1.80 2.51 0.00", "Si -1.77 -2.54 0.00", "Si 0.88 -2.54 -1.53", "Si 0.88 -2.54 1.53", "C 0.00 -3.16 0.00"]}}, "run_times": ["r²SCAN relaxation of the host alone in the dipole's cell, with a search for lower electronic states, in our DFT code (720 atoms): 504 s on 16 vCPUs (AMD EPYC).", "a search of a defect's sites and shapes, with the learned potential PET-MAD, 2 runs (720 to 768 atoms): 280 to 283 s each on 16 vCPUs (AMD EPYC).", "r²SCAN relaxation of the defect in the dipole's cell, with a search for lower electronic states, in our DFT code, 17 runs (720 atoms): 23 to 124 s each on one H100.", "relaxations with a learned potential, and not DFT, 7 runs (720 to 768 atoms): 6 to 12 s each on one shared H100.", "HSE06 single point of the defect in the dipole's cell, with a search for lower electronic states, in our DFT code, 3 runs (720 atoms): 42 to 45 s each on one H100.", "HSE06 single point of the host alone in the dipole's cell, with a search for lower electronic states, in our DFT code (720 atoms): 39 s on one H200.", "r²SCAN relaxation of carriers that the clean core traps, in the dipole's cell, with a search for lower electronic states, in our DFT code, 2 runs (720 atoms): 547 to 781 s each on 16 vCPUs (AMD EPYC).", "HSE06 single point of carriers that the clean core traps, in the dipole's cell, with a search for lower electronic states, in our DFT code (720 atoms): 39 s on one H200.", "dielectric-dependent r²SCAN hybrid single point of the defect in the dipole's cell, with a search for lower electronic states, in our DFT code (720 atoms): 57 s on one H100.", "dielectric-dependent r²SCAN hybrid single point of the host alone in the dipole's cell, with a search for lower electronic states, in our DFT code (720 atoms): 57 s on one H200.", "r²SCAN relaxation of the host alone in the perfect supercell, with a search for lower electronic states, in our DFT code (768 atoms): 617 s on 16 vCPUs (AMD EPYC).", "r²SCAN relaxation of the defect in the perfect supercell, with a search for lower electronic states, in our DFT code, 6 runs (768 atoms): 25 to 55 s each on one H100.", "HSE06 single point of the defect in the perfect supercell, with a search for lower electronic states, in our DFT code (768 atoms): 47 s on one H100.", "HSE06 single point of the host alone in the perfect supercell, with a search for lower electronic states, in our DFT code (768 atoms): 44 s on one H200.", "dielectric-dependent r²SCAN hybrid single point of the defect in the perfect supercell, with a search for lower electronic states, in our DFT code (768 atoms): 66 s on one H100.", "dielectric-dependent r²SCAN hybrid single point of the host alone in the perfect supercell, with a search for lower electronic states, in our DFT code (768 atoms): 69 s on one H200."]}